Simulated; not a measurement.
{"formula": "Pt4Cu3Sb", "space_group": "I4/mmm", "property": "plasma frequency and Fermi velocity", "method": {"name": "r²SCAN", "program": "The DFT code and BoltzTraP2 26.3.1", "known_error": "In our tests on 28 metals, its plasma frequencies missed the measured ones by 13% in the median and were mostly too high, most of all in the magnets Fe and FeSn, at 1.7 and 2.6 times the measured."}, "notes": ["BoltzTraP2 interpolated the bands from 161 irreducible k-points. The sums over the Fermi surface are at 300 K, without spin–orbit coupling. The plasma frequency is Drude's, unscreened. All electrons are taken to have one mean free path λ, which isn't calculated. Correlations that make electrons heavier are left out."], "values": {"plasma_frequency_eV": 6.19, "rms_fermi_velocity_1e5_m_per_s": 8.25, "resistivity_times_mean_free_path_1e-16_ohm_m2": 11.1, "lowest_plasma_frequency_eV": 5.67, "highest_plasma_frequency_eV": 7.13, "resistivity_times_mean_free_path_along_best_axis_1e-16_ohm_m2": 8.67, "resistivity_times_mean_free_path_along_worst_axis_1e-16_ohm_m2": 12.9}, "structure": {"cell": {"a": 4.019, "c": 14.358}, "sites": [["Pt", "8g", 0, 0.5, 0.1296], ["Cu", "2a", 0, 0, 0], ["Cu", "4e", 0, 0, 0.2488], ["Sb", "2b", 0, 0, 0.5]], "relaxed_in": "r²SCAN", "starting_structure": "a calculated one from the Alexandria database"}, "ground_state": {"method": "r²SCAN", "program": "dft", "energy_above_hull_meV_per_atom": 23, "magnetic_order": "none"}, "notes_on_the_results": {"notes": ["The plasma frequency is 5.67 eV in the ab plane and 7.13 along c, with a root mean square of 6.19. On their own k-mesh, these sums have 0.31 states per eV and atom at the Fermi level.", "The resistivity times λ is 12.9 × 10⁻¹⁶ Ω m² in the ab plane and 8.67 along c, with a harmonic mean of 11.1."]}, "run_times": {"this_property": ["r²SCAN single point with band energies, 2 runs (8 atoms, 400 k-points): 16 s (bands at 87 k-points) and 21 s (bands at 161 k-points) on 4 vCPUs (AMD EPYC).", "r²SCAN single point with band energies (8 atoms, 400 k-points, bands at 320 k-points): 13 s on 16 vCPUs (AMD EPYC).", "BoltzTraP2, band interpolation and Boltzmann transport, 2 runs (8 atoms, 5 bands): 16 s (161 irreducible k-points) and 17 s (87 irreducible k-points) on 4 vCPUs (AMD EPYC).", "Together these used 8.1 vCPU-minutes."]}}